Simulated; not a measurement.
{"formula": "Sr2Zn2Ga", "space_group": "C2/m", "property": "Bader charges", "method": {"name": "r²SCAN, with Bader's analysis of the density", "program": "our DFT code", "known_error": "In our tests on over 100 crystals, our DFT code's and VASP's mean charges of an element differed by 0.01 e in the median, and by about 0.3 e at most, in perchlorates, where our DFT code's match a calculation with all the electrons."}, "notes": ["Sites are numbered by element in the order of the structure's list, and are given only where an element's atoms differ by 0.05 e or more.", "A Bader charge is not an oxidation state: in a salt it's usually smaller, and in an alloy it also counts how the atoms share the space.", "Our own script averages the atoms' charges, and gives any maximum of the density on a bond between two like atoms of a non-metal or metalloid to those atoms.", "Electrons between the atoms, as in an electride, count as an atom's unless the density has a maximum there."], "caution": "The crystal's structure or ground state is in some doubt; see the notes after the results.", "structure": {"cell": {"a": 11.241, "b": 4.643, "c": 11.576, "beta": 118.5}, "sites": [["Sr", "4i", 0.0281, 0, 0.3456], ["Sr", "4i", 0.206, 0, 0.1147], ["Zn", "4i", 0.3551, 0, 0.4376], ["Zn", "4i", 0.4919, 0, 0.8854], ["Ga", "4i", 0.2693, 0, 0.6568]], "relaxed_in": "r²SCAN", "starting_structure": "a calculated one from the Alexandria database"}, "values": {"mean_charges_e": {"Sr": 1.28, "Zn": -0.83, "Ga": -0.91}, "charges_of_unlike_sites_e": {"Zn1": -0.54, "Zn2": -1.11}, "mean_basin_volumes_Å3": {"Sr": 22.0, "Zn": 30.0, "Ga": 28.8}}, "ground_state": {"method": "r²SCAN", "program": "our DFT code", "energy_above_hull_meV_per_atom": 21, "magnetic_order": "ferromagnetic", "kind_of_order_is_decided_in_this_method": false}, "notes_on_the_results": {"notes": ["The remaining notes are on the crystal's structure and ground state.", "The magnetic order is undecided, since no order with opposed spins was tried. DFT often gives a metal weak moments that the real one lacks, so this one's may not be real."]}, "run_times": {"this_property": ["Our DFT code, r²SCAN single point with Bader charges (10 atoms, 450 k-points, spin-polarised): 69 s on 16 vCPUs (AMD EPYC)."]}}